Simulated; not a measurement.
{"material": "amorphous La₅₅Zr₂₃Lu₂₂ oxynitride with 47% N", "family": "amorphous high-κ oxides", "design": {"base": "La", "second": "Lu", "second_percent": 22, "third": "Zr", "third_percent": 23, "fourth": null, "fourth_percent": 0, "nitrogen": 47}, "nominal_atomic_percent": {"La": 23.83, "Lu": 9.53, "N": 26.63, "O": 30.03, "Zr": 9.97}, "method": "One cell of this glass, which learned potentials quenched from the melt and DFT then relaxed. One cell's values scatter about the glass's. Springs kept the hot anions from pairing. So fast a quench leaves more disorder than a real glass has, and the composition may really crystallise or unmix. VASP then calculated the cells in r²SCAN+rVV10 at one k-point, without spin. A cell counts as relaxed if no force is over 0.15 eV/Å. A learned potential proposes how the ions follow a strain or a field, and directions in which it slides are pinned. That can leave one cell's modulus a fifth too high. The moduli are Voigt's averages, an upper bound. Neighbours are counted within 1.32 times the cation's usual distance to its three nearest anions, and their means are over the cations. The mean bond length averages each kind of bond's median. The formation energy is from the elements' crystals and molecules, whose runs had their own cutoff and k-meshes, with no correction. The electrons' responses are plain r²SCAN's. The spectrum is of independent electrons on a finer mesh, with the empty bands raised by HSE06's shift. Tauc's line is fitted where α is 30,000 to 200,000 per cm, and no gap is given where it ends well below the cells' lowest transitions. The index is at 633 nm, from ε∞ in a finite field, with that spectrum's dispersion.", "check_against_measurements": {"summary": "Against measurements on dense films and bulk glasses of oxides and oxynitrides, this method's mean error, and its root-mean-square error in a change, were: density 1% low and 5% (45 cases); Young's modulus 18% low and 21% (29 cases); index 1% high and 3% (34 cases); dielectric constant κ 3% low and 37% (76 cases); Tauc gap 13% low and 23% (31 cases, and 1 with no value). Over amorphous materials of all sorts, they were 1% high and 2% for 50 bond lengths, and 1% high and 13% for 53 coordination numbers. No formation energy or thermal conductivity was compared.", "properties": {"density": {"bar": "met", "least_change_taken_as_resolved": "12%"}, "Young's modulus": {"bar": "missed, with an error in a change of 21% (23% among films), against a bar of 11% and 64% for predicting no change", "least_change_taken_as_resolved": "26%"}, "refractive index": {"bar": "missed, with an error in a change of 4.1% among films, against a bar of 3.5% and 19% for predicting no change", "least_change_taken_as_resolved": "7%"}, "dielectric constant κ": {"bar": "missed, with an error in a change of 37% (45% among films), against a bar of 15% and 90% for predicting no change", "least_change_taken_as_resolved": "57%"}, "Tauc gap": {"bar": "missed, with an error in a change of 23%, against a bar of 9% and 39% for predicting no change", "least_change_taken_as_resolved": "26%"}, "mean bond length": {"bar": "missed, with an error in a change of 2.7% among films, against a bar of 2% and 22% for predicting no change", "least_change_taken_as_resolved": "4%"}, "mean coordination number": {"bar": "missed, with an error in a change of 13% (15% among films), against a bar of 10% and 69% for predicting no change", "least_change_taken_as_resolved": "17%"}}}, "known_limit": "In the comparison with measurements, five of nine films with much La or Zr had a calculated κ of 1.6 to 1.8 times the measured one, though two of LaLuO₃ had a third too little. So a rise in κ that comes from adding either may not be real.", "atoms_in_the_cell": {"La": 24, "Lu": 10, "N": 26, "O": 30, "Zr": 9}, "density_g_per_cm3": 6.519, "youngs_modulus_gpa": 84.511, "mean_coordination": 5.326, "mean_bond_length_angstrom": 2.346, "formation_energy_ev_per_atom": -2.614, "bulk_modulus_gpa": 71.844, "shear_modulus_gpa": 32.406, "failures": [], "structure_from_the_learned_potential": {"cubic_cell_side_angstrom": 11.984, "positions_angstrom": {"La": [[11.603, 0.649, 2.738], [2.474, 10.887, 11.936], [7.898, 7.922, 5.192], [7.139, 2.287, 3.647], [9.178, 2.138, 9.11], [4.451, 7.119, 6.072], [10.395, 6.131, 7.594], [9.587, 5.576, 10.916], [8.04, 11.053, 2.577], [1.638, 6.206, 9.739], [6.031, 0.344, 11.665], [5.611, 8.558, 2.512], [9.109, 2.622, 0.889], [11.079, 9.621, 6.401], [10.354, 4.018, 4.37], [10.431, 8.459, 1.674], [2.67, 2.643, 0.354], [9.904, 0.879, 5.89], [11.518, 8.729, 10.254], [0.922, 6.557, 4.78], [5.62, 5.314, 11.786], [1.713, 9.803, 3.631], [4.64, 4.853, 3.371], [7.193, 4.571, 6.688]], "Lu": [[0.885, 3.308, 7.149], [0.308, 0.277, 9.216], [4.34, 8.274, 10.255], [3.706, 0.658, 2.983], [11.945, 5.46, 1.409], [7.355, 7.323, 8.868], [8.043, 5.876, 2.547], [7.527, 8.918, 11.713], [10.148, 11.601, 11.534], [4.734, 1.877, 6.225]], "N": [[8.641, 10.411, 6.538], [11.893, 11.097, 4.776], [8.382, 5.374, 8.799], [11.489, 5.419, 9.497], [4.089, 8.787, 8.107], [5.609, 0.082, 7.252], [10.095, 3.339, 10.812], [6.62, 9.797, 4.209], [6.977, 9.767, 9.463], [0.835, 7.42, 2.369], [11.545, 2.24, 8.47], [1.186, 11.139, 7.521], [2.034, 3.949, 8.923], [2.819, 5.103, 4.953], [6.666, 6.99, 6.887], [10.147, 11.673, 9.151], [8.112, 0.399, 4.572], [8.093, 8.002, 1.836], [0.184, 2.049, 5.084], [3.044, 2.7, 2.822], [5.694, 6.851, 4.046], [9.847, 5.028, 1.725], [2.289, 8.164, 11.192], [2.237, 8.475, 5.616], [4.322, 10.655, 10.435], [6.328, 7.297, 10.909]], "O": [[9.58, 9.46, 11.433], [10.275, 10.781, 1.806], [11.828, 4.893, 6.184], [3.997, 6.147, 1.268], [3.288, 9.193, 1.849], [6.674, 4.43, 1.775], [4.552, 3.222, 10.983], [1.158, 4.489, 11.869], [1.746, 11.703, 2.126], [7.162, 1.094, 1.663], [4.007, 0.647, 0.825], [5.267, 3.362, 7.748], [0.457, 4.515, 3.293], [10.595, 7.637, 5.49], [2.815, 11.588, 4.685], [8.369, 0.919, 11.087], [0.241, 10.821, 10.949], [1.273, 1.612, 10.806], [4.112, 5.852, 9.739], [11.239, 7.121, 11.918], [5.39, 0.825, 4.375], [9.703, 2.18, 3.204], [5.751, 3.496, 5.058], [8.961, 2.917, 6.389], [8.45, 5.465, 4.627], [6.525, 10.388, 0.831], [10.887, 1.248, 0.689], [2.597, 2.17, 6.157], [0.669, 8.072, 8.194], [9.533, 8.326, 8.638]], "Zr": [[2.494, 7.517, 1.122], [8.742, 10.26, 8.567], [1.351, 0.35, 5.793], [0.098, 3.372, 10.195], [5.237, 10.542, 8.606], [4.009, 3.928, 9.171], [2.169, 9.261, 7.468], [6.782, 11.289, 5.597], [1.852, 3.354, 4.3]]}}, "structure_relaxed_by_dft": {"cubic_cell_side_angstrom": 11.979, "positions_angstrom": {"La": [[11.62, 0.661, 2.738], [2.494, 10.863, 11.924], [7.896, 7.959, 5.209], [7.161, 2.259, 3.693], [9.142, 2.119, 9.12], [4.447, 7.079, 6.069], [10.356, 6.122, 7.534], [9.567, 5.588, 10.872], [8.051, 11.053, 2.581], [1.577, 6.203, 9.737], [6.016, 0.315, 11.671], [5.586, 8.546, 2.539], [9.09, 2.628, 0.899], [11.073, 9.642, 6.435], [10.374, 4.013, 4.331], [10.414, 8.434, 1.658], [2.649, 2.626, 0.345], [9.933, 0.903, 5.921], [11.527, 8.727, 10.231], [0.924, 6.558, 4.759], [5.637, 5.287, 11.791], [1.685, 9.803, 3.619], [4.68, 4.832, 3.34], [7.194, 4.575, 6.678]], "Lu": [[0.842, 3.299, 7.135], [0.317, 0.271, 9.225], [4.339, 8.222, 10.223], [3.732, 0.637, 2.972], [11.94, 5.454, 1.391], [7.351, 7.337, 8.866], [8.044, 5.88, 2.587], [7.49, 8.916, 11.722], [10.163, 11.574, 11.543], [4.747, 1.893, 6.239]], "N": [[8.569, 10.322, 6.559], [11.897, 11.104, 4.8], [8.367, 5.369, 8.802], [11.436, 5.4, 9.436], [4.081, 8.814, 8.078], [5.651, 0.111, 7.3], [10.057, 3.342, 10.793], [6.61, 9.805, 4.214], [6.954, 9.735, 9.501], [0.841, 7.422, 2.357], [11.494, 2.225, 8.473], [1.199, 11.142, 7.52], [2.01, 3.947, 8.915], [2.841, 5.109, 4.947], [6.667, 6.995, 6.891], [10.165, 11.613, 9.113], [8.146, 0.375, 4.61], [8.084, 7.996, 1.843], [0.178, 2.059, 5.097], [3.063, 2.687, 2.847], [5.721, 6.816, 4.043], [9.842, 5.01, 1.76], [2.291, 8.184, 11.184], [2.24, 8.463, 5.582], [4.329, 10.725, 10.439], [6.298, 7.274, 10.923]], "O": [[9.558, 9.437, 11.423], [10.296, 10.762, 1.806], [11.813, 4.911, 6.164], [4.027, 6.169, 1.272], [3.279, 9.208, 1.839], [6.705, 4.413, 1.779], [4.52, 3.271, 10.971], [1.131, 4.485, 11.828], [1.755, 11.722, 2.113], [7.159, 1.083, 1.691], [4.014, 0.679, 0.809], [5.268, 3.415, 7.744], [0.493, 4.491, 3.259], [10.646, 7.696, 5.465], [2.824, 11.57, 4.674], [8.366, 0.901, 11.077], [0.238, 10.806, 10.958], [1.254, 1.612, 10.795], [4.063, 5.919, 9.681], [11.249, 7.101, 11.876], [5.397, 0.817, 4.41], [9.7, 2.148, 3.193], [5.765, 3.508, 5.06], [8.97, 2.95, 6.291], [8.504, 5.498, 4.675], [6.476, 10.361, 0.884], [10.881, 1.262, 0.693], [2.598, 2.166, 6.18], [0.671, 8.06, 8.166], [9.502, 8.292, 8.633]], "Zr": [[2.501, 7.521, 1.118], [8.707, 10.23, 8.583], [1.38, 0.34, 5.793], [0.066, 3.361, 10.18], [5.232, 10.554, 8.626], [3.99, 3.975, 9.152], [2.178, 9.256, 7.427], [6.786, 11.278, 5.627], [1.883, 3.363, 4.316]]}}, "run_times": ["melt and quench on the learned potential PET-MAD-S 1.6 (with VASP's single points, to correct its pressure), 6 runs (97 to 99 atoms): 6,484 to 8,503 s each on 4 vCPUs (AMD EPYC).", "r²SCAN+rVV10 relaxation in VASP, 6 runs (97 to 99 atoms): 2,915 to 13,914 s each on 16 vCPUs (AMD EPYC, Intel Xeon).", "r²SCAN response to a field in VASP, 4 runs (97 to 99 atoms): 4,102 to 8,169 s each on 16 vCPUs (AMD EPYC, Intel Xeon).", "r²SCAN+rVV10 force constants in VASP, 4 runs (97 to 99 atoms): 1,407 to 3,096 s each on 16 vCPUs (AMD EPYC, Intel Xeon).", "r²SCAN+rVV10 elastic constants in VASP, 5 runs (97 to 99 atoms): 2,084 to 4,466 s each on 16 vCPUs (AMD EPYC, Intel Xeon).", "HSE06 levels in VASP, 4 runs (97 to 99 atoms): 460 to 1,091 s each on 16 vCPUs (AMD EPYC, Intel Xeon).", "r²SCAN optical spectrum in VASP, 4 runs (97 to 99 atoms): 1,344 to 3,423 s each on 16 vCPUs (AMD EPYC).", "r²SCAN+rVV10 elastic constants in VASP, with no result: 7,730 s on 16 vCPUs (AMD EPYC)."]}